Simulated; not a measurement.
{"formula": "Ni4PdPt3", "space_group": "P4/mmm", "property": "plasma frequency and Fermi velocity", "method": {"name": "r²SCAN", "program": "The DFT code and BoltzTraP2 26.3.1", "known_error": "In our tests on 28 metals, its plasma frequencies missed the measured ones by 13% in the median and were mostly too high, most of all in the magnets Fe and FeSn, at 1.7 and 2.6 times the measured."}, "notes": ["BoltzTraP2 interpolated the bands from 1224 irreducible k-points. The sums over the Fermi surface are at 300 K, without spin–orbit coupling. The plasma frequency is Drude's, unscreened. All electrons are taken to have one mean free path λ, which isn't calculated. Correlations that make electrons heavier are left out.", "These are the figures of the magnetic order that is given, and can change much with that order.", "The remaining notes are on the crystal's structure and ground state.", "r²SCAN can give a metal moments that are too large, or that the real one lacks, and can choose the wrong order."], "structure": {"cell": {"a": 3.105, "c": 10.883}, "sites": [["Ni", "2g", 0, 0, 0.1264], ["Ni", "2g", 0, 0, 0.3749], ["Pd", "1c", 0.5, 0.5, 0], ["Pt", "1d", 0.5, 0.5, 0.5], ["Pt", "2h", 0.5, 0.5, 0.2496]], "relaxed_in": "r²SCAN", "starting_structure": "a calculated one from the Alexandria database"}, "values": {"plasma_frequency_eV": 6.05, "rms_fermi_velocity_1e5_m_per_s": 4.56, "resistivity_times_mean_free_path_1e-16_ohm_m2": 7.34, "lowest_plasma_frequency_eV": 5.84, "highest_plasma_frequency_eV": 6.45, "resistivity_times_mean_free_path_along_best_axis_1e-16_ohm_m2": 6.48, "resistivity_times_mean_free_path_along_worst_axis_1e-16_ohm_m2": 7.85, "spin_polarisation_of_current_percent": 10}, "ground_state": {"method": "r²SCAN", "program": "dft", "energy_above_hull_meV_per_atom": 74, "magnetic_order": "ferromagnetic"}, "notes_on_the_results": {"notes": ["The plasma frequency is 5.84 eV in the ab plane and 6.45 along c, with a root mean square of 6.05.", "The resistivity times λ is 7.85 × 10⁻¹⁶ Ω m² in the ab plane and 6.48 along c, with a harmonic mean of 7.34.", "The mean plasma frequency is 4.49 eV for the majority spin and 4.05 eV for the minority spin, which add in squares. In these sums the two spins have 0.14 and 0.75 states per eV and atom, with root-mean-square velocities of 8.63 and 3.32 × 10⁵ m/s. With one relaxation time, the current's spin polarisation is 10%, in favour of the majority spin."]}, "run_times": {"this_property": ["r²SCAN single point with band energies, 9 runs (8 atoms, 864 k-points, spin-polarised): from 15 s (bands at 84 k-points) to 35 s (bands at 320 k-points) on 16 vCPUs (Intel Xeon), summing to 3.4 min.", "BoltzTraP2, band interpolation and Boltzmann transport, 4 runs (8 atoms): from 24 s (21 bands, 462 irreducible k-points) to 33 s (21 bands, 1,224 irreducible k-points) on 4 vCPUs (Intel Xeon), summing to 2.0 min.", "Together these used 62 vCPU-minutes."]}}